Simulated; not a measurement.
{"series": "Guests in IrAl, on the Ir site", "what_changes": "the guest", "about": "These values are gathered from the members' own records, and the series may have further members that aren't given here. A pair of members is compared in the methods that have both. The methods disagree on it if two put it in opposite orders, each by more than any stated margin, and it's otherwise too close to tell if one is within that margin. Signs are counted likewise. A percentage is null where the mean size is within the margin. Agreement between methods doesn't show that they're right.", "quantities": [{"quantity": "the solution energy from the guest's element, with the replaced atom going to its own pure element, in eV", "methods_and_checks": ["Calculated in the DFT code at 0 K, at r²SCAN's structures, which began from a learned potential's search. The other methods are single points. These solution energies haven't been checked against measurements."], "agreement": {"margin": 0.05, "all methods": {"on_each_pair's_order": {"agree": 588, "disagree": 17, "too_close_to_tell": 25}}, "PBEsol against r²SCAN": {"on_each_pair's_order": {"agree": 591, "disagree": 12, "too_close_to_tell": 27}, "mean_difference": -0.249, "mean_absolute_difference_as_percent_of_the_mean_size": 12.4}, "RPBE against r²SCAN": {"on_each_pair's_order": {"agree": 600, "disagree": 12, "too_close_to_tell": 18}, "mean_difference": -0.234, "mean_absolute_difference_as_percent_of_the_mean_size": 11.3}, "optB86b-vdW against r²SCAN": {"on_each_pair's_order": {"agree": 597, "disagree": 10, "too_close_to_tell": 23}, "mean_difference": -0.26, "mean_absolute_difference_as_percent_of_the_mean_size": 12.5}}}, {"quantity": "the migration barrier of the guest and a vacancy as a pair, along the easiest direction, in eV"}, {"quantity": "the activation energy at a fixed concentration of vacancies, in eV", "methods_and_checks": ["Calculated in the DFT code at 0 K, at r²SCAN's structures, which began from a learned potential's search. The other methods are single points. In compounds, activation energies were on average 51% off the measured ones, and 9 of 10 were too high. That misses our mark for the values."]}, {"quantity": "the binding energy of the lowest pair of the guest and a vacancy, positive where they attract, in eV"}]}